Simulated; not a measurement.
{"formula": "Rb2Pu3AsO12", "space_group": "P1", "property": "band gap", "method": {"name": "HSE06, without phonons or spin–orbit coupling", "program": "dft", "known_error": "We have no test on such magnets, and in our tests on four magnetic dioxides of actinides HSE06 missed the measured gap by 0.3 eV on average."}, "notes": ["The least direct gap is taken within one spin.", "Spin–orbit coupling, which is left out, splits a partly filled f shell, and may change this gap markedly.", "Coordinates of k are in the reciprocal axes of the conventional cell.", "The remaining notes are on the crystal's structure and ground state.", "A partly filled 5f shell has several states in r²SCAN, and a calculation can end in one that is up to 0.1 eV per atom above the lowest, with another gap and another ranking of the magnetic orders. An order of the 5f electrons can distort a crystal far more here than it really does: in our tests it strained a cubic one by 3.5%.", "r²SCAN puts the filled 5f levels of plutonium too high and the empty ones too low, so the real gap may be much wider than r²SCAN's, as it was by 1.5 to 2 eV in our tests of three dioxides.", "r²SCAN can choose the wrong magnetic order, or give one to a crystal that really has none."], "caution": "The crystal's structure or ground state is in some doubt; see the notes after the results.", "structure": {"cell": {"a": 7.417, "b": 7.425, "c": 7.43, "alpha": 63.55, "beta": 63.83, "gamma": 63.11}, "sites": [["Rb", "1a", 0, 0, 0], ["Rb", "1a", 0.2327, 0.2168, 0.3444], ["Pu", "1a", 0.1642, 0.5741, 0.6597], ["Pu", "1a", 0.6609, 0.0734, 0.658], ["Pu", "1a", 0.6637, 0.5741, 0.158], ["As", "1a", 0.6647, 0.573, 0.6579], ["O", "1a", 0.0133, 0.5102, 0.9531], ["O", "1a", 0.3154, 0.6342, 0.3674], ["O", "1a", 0.3556, 0.2288, 0.7103], ["O", "1a", 0.381, 0.6213, 0.7185], ["O", "1a", 0.5978, 0.8664, 0.0105], ["O", "1a", 0.6042, 0.852, 0.6024], ["O", "1a", 0.6164, 0.5153, 0.9428], ["O", "1a", 0.7188, 0.6267, 0.372], ["O", "1a", 0.7265, 0.2932, 0.7099], ["O", "1a", 0.7337, 0.2801, 0.3045], ["O", "1a", 0.9495, 0.5217, 0.6002], ["O", "1a", 0.9661, 0.9185, 0.6056]], "relaxed_in": "r²SCAN", "starting_structure": "a calculated one from the Alexandria database"}, "values": {"band_gap_eV": 1.95, "gap_type": "indirect", "valence_top_at": "zone-boundary point k = (0, 0.5, 0)", "conduction_bottom_at": "zone-boundary point k = (0.5, 0.5, 0.5)", "least_direct_gap_eV": 2.18, "least_direct_gap_at": "zone-boundary point k = (0, 0.5, 0)", "band_gap_with_spin_orbit_eV": null}, "ground_state": {"method": "r²SCAN", "program": "dft", "energy_above_hull_meV_per_atom": 96, "band_gap_eV": 0.56, "band_gap_with_spin_orbit_eV": 0.46, "magnetic_order": "ferrimagnetic"}, "notes_on_the_results": {"notes": ["Both edges belong to the majority spin.", "HSE06 with spin–orbit coupling isn't set up here for magnets. The change that the coupling makes in r²SCAN would leave a gap of 1.85 eV, but what it does to this partly filled shell there needn't hold in HSE06.", "The remaining notes are on the crystal's structure and ground state.", "The crystal's relaxation began in space group R-3m with 18 atoms in the primitive cell, and didn't keep that symmetry.", "The ground state's moments on plutonium are the spins alone, without the orbital moments that spin–orbit coupling brings. The real moments on plutonium, and their order, may be quite different, or they may vanish.", "Against the structure on which the magnetic orders were first compared, the lowest one's relaxation strains the crystal by up to 2.1% and shifts atoms by up to 0.43 Å."]}, "run_times": {"this_property": ["HSE06 single point with band energies, 2 runs (18 atoms, 3×3×3 k-mesh, bands at 7 k-points, spin-polarised): 11 to 14 min each on 16 vCPUs (Intel Xeon).", "PBEsol+U single point, 2 runs (18 atoms, 12 k-points, spin-polarised): 23 to 46 s each on 4 vCPUs (Intel Xeon).", "PBEsol+U search for the lowest filling of the orbitals (18 atoms, 12 k-points, spin-polarised, light settings): 71 s on 4 vCPUs (Intel Xeon).", "Together these used 6.9 vCPU-hours."]}}